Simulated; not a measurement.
{"property": "capture of carriers at a defect's level", "host": "monoclinic HfO₂", "formula": "HfO2", "space_group": "P2_1/c", "defect": "Tc on a site of Hf", "symbol": "Tc_Hf", "level": "(+1/0)", "series": ["Capture at the levels of Tc_Hf in monoclinic HfO₂", "Capture at the (+1/0) level of Tc_Hf in monoclinic HfO₂, alone and with a neighbouring defect", "Capture at the (+1/0) level of defects on a site of Hf in monoclinic HfO₂", "Capture at the (+1/0) level of Tc on a cation's site, in several hosts"], "method": "Every value is calculated by DFT, and not measured, in our plane-wave PAW DFT code. Each is under its method's name: the screened hybrid HSE06; DD-r²SCAN, which is r²SCAN with a share of 1/ε∞ = 0.22 of unscreened exact exchange; the middle-range hybrid HISS; or plain r²SCAN, whose gap is too narrow. The cell has 144 sites, on r²SCAN's lattice, with one mean-value k-point and smooth cutoffs centred on 510 eV (HSE06 and HISS) and 540 eV (DD-r²SCAN and r²SCAN). Each charge's start came from a search of many sites, shapes and spins in r²SCAN and HSE06. HSE06 relaxed those starts. To find two states that a downhill path joins, one charge's structure is then given the other charge and relaxed. Each method relaxed both states at those spins, and followed each along the line through the minima, with closed shells kept unpolarised. Lower electronic states were searched for at both minima's structures, and not at the other points. The points take a looser SCF tolerance than the default, which moved a test's energy by under 0.2 meV. Where the carrier leaves its orbital on the defect, the difference of the two curves is extended as a straight line. Levels have Kumagai and Oba's correction (Phys. Rev. B 89, 195205), and count from that method's own band edges. The ions beyond the cell are added, as a second vibration that a point charge displaces, to the relaxation energies, Huang–Rhys factors, light, barriers and cross-sections. Cross-sections follow Alkauskas, Yan and Van de Walle (Phys. Rev. B 90, 075202), on each method's anharmonic curves. All take HSE06's electron–phonon coupling with the bands within 26 meV of the edge, uncorrected for the cell's charge, and a point charge's Sommerfeld factor at HSE06's harmonic mean mass. That analysis is by our own code. There is no spin–orbit coupling, dispersion term, vibrational entropy or narrowing of the gap by vibrations.", "lab_check": {"result": "This kind missed most of the marks that were set before it was compared with measurements. Only its levels passed. The figures are HSE06's, mostly for Si, Ge and GaN, and no gate oxide or silicon nitride was checked.", "levels": "Passed in HSE06 and DD-r²SCAN, and missed in the other two. 55 of 57 were found, and missed by 0.13 eV on average (10% of the gap), and by up to 0.67. DD-r²SCAN's missed by 0.13, HISS's by 0.18 and r²SCAN's by 0.28. Differences within a host missed by 0.14 eV, which is 90% of their mean size, though those over 0.2 eV had the right sign in 93% of pairs. The only three in oxides (Ga₂O₃ and ZnO) were all about 0.4 eV too shallow (34 to 71% of their depth). HSE06's gaps of GaN and AlN are 8% too narrow, and the other hybrids' 5 to 16% too wide. Oxides' gaps may be further off.", "relaxation_energies": "Missed. 20 were too large by 0.17 eV on average (53% of the measured mean), as an offset and not a factor, and the other hybrids' were larger still. In GaN about 0.07 eV of that comes from how the measured ones are defined. Changes within a host were good to 28%, and those over 0.1 eV had the right sign in 96% of pairs. Ten phonon energies were 37% too low, largely as they leave out the ions beyond the cell.", "light": "Missed. All 16 energies were too low, by 0.45 eV on average (17%; DD-r²SCAN's missed by 12% and HISS's by 11%) and by up to 1.3 in ZnO, though changes over 0.2 eV within a host all had the right sign. Ten widths in GaN were within 11% on average, but their order was unreliable.", "cross_sections": "Missed badly. 30 of 44 got a value. The 16 that release under three times their relaxation energy were off by a median factor of 10, and by up to 10⁵. The other 14 were off by a median factor of about 6,000, and by up to 10¹⁰ or more, nearly all too low, as were all 7 at attractive centres.", "barriers": "Missed. The cross-sections' own had a value for only 11, which missed by 0.02 eV on average, or as much as their size. Of the 16 classical barriers on the curves, 8 were under 0.1 eV, and the rest were 0.12 to 2.3 eV. So a high barrier or a small cross-section here doesn't show that the real capture is slow."}, "known_error": "A random sample, of 69 levels of 25 defects, was repeated in HSE06 in a cell about twice as large, at one k-point. In gaps over 2 eV the levels moved by 0.3% of the gap on average, the relaxation energies by 1.5% of their mean and the barriers by 5% of theirs. In narrower gaps those were 1.3%, 7% and 27%, the last mostly in a few cases. Cross-sections typically moved under twofold, but at worst by over 10⁵ (in Ge). By the later, fuller set of those repeats, about one in nine distances between the minima, and one in seven Huang–Rhys factors, moved by 10% or more. Searching 26 crossings in all coordinates changed their barriers by about 20% of their mean, and lowered 5 by over 0.1 eV. In a small cell, VASP's HSE06 repeated 172 sums of the two relaxation energies to 0.3% of their mean in the wider gaps, and to 0.5% in the narrower. In one more it ended in another electronic state, and was 55% higher. A barrier that rests on an extended curve is rough. Searching 47 defects again, with three times the random moves, found a state that was over 0.1 eV lower at 5 of their 154 stable charges (3%), all in oxides.", "definitions": "Q is the mass-weighted distance along the straight line from the higher charge's minimum (x = 0) to the lower's (x = 1). A charge's relaxation energy is its energy at the other's structure above its own minimum. Its phonon energy is from the cell's curvature along Q about that minimum, and its Huang–Rhys factor counts the phonons in its relaxation. A barrier on the curves is the least classical energy at which the two states meet, with the carrier at its band's edge. Tunnelling or a crossing off the line can make a real activation energy far lower, and a repulsive centre's field adds to it. Marcus's is (released − λ)²/4λ, for the mean relaxation energy λ, where the two are within twofold. A capture is inverted if it releases more than the final charge's relaxation energy. Light's energies are vertical ones, between the level and that band's edge. They're given where they lie in the gap and both charges keep the carrier on the defect, and don't show that it glows. A width is at half height, for a Gaussian. It takes one vibration along the line for all those in the cell, and so is narrower than they would give wherever soft and stiff ones both take part. A cross-section is for direct capture by many phonons alone, into one final structure, and is the coefficient over √(3kT/m), with the density-of-states mass. It leaves out capture through excited or hydrogen-like states, other vibrations, Auger capture and light, so a real one can be far larger. The carrier is taken to be in its band, though many oxides trap holes by themselves. A host's atom between the sites, with an empty site beside it, has sometimes just swung aside by about 1 Å, with its bonds whole. A small v is a vacancy.", "notes_with_values_in_HSE06_unless_they_name_another_method": ["In this host HSE06 traps a hole with no defect, about 0.11 eV from its band's edge. So a defect binds one only by as much as its level is deeper than that."], "band_gap_eV": {"HSE06": 5.72, "DD-r²SCAN": 6.58, "HISS": 6.58, "r²SCAN": 4.59}, "level_above_valence_band_eV": {"HSE06": 1.94, "DD-r²SCAN": 2.15, "HISS": 2.13, "r²SCAN": 1.43}, "distance_between_the_minima_u½Å": {"HSE06": 3.57, "DD-r²SCAN": 3.58, "HISS": 3.59, "r²SCAN": 3.38}, "longest_move_of_an_atom_Å": {"HSE06": 0.37, "DD-r²SCAN": 0.36, "HISS": 0.38, "r²SCAN": 0.34}, "part_of_each_relaxation_energy_from_ions_beyond_the_cell_eV": 0.28, "states": [{"charge": 1, "net_spin_μB": 2, "structure_in_HSE06": "One Tc lies on a 7-fold site of Hf, with 7 O at 1.92 to 2.15 Å.", "relaxation_energy_eV": {"HSE06": 1.34, "DD-r²SCAN": 1.36, "HISS": 1.44, "r²SCAN": 1.2}, "phonon_energy_meV": {"HSE06": 35, "DD-r²SCAN": 36, "HISS": 37, "r²SCAN": 34}, "Huang_Rhys_factor": {"HSE06": 33.0, "DD-r²SCAN": 34.0, "HISS": 35.0, "r²SCAN": 30.0}}, {"charge": 0, "net_spin_μB": 3, "structure_in_HSE06": "One Tc lies on a 7-fold site of Hf, with 6 O at 1.93 to 2.15 Å.", "relaxation_energy_eV": {"HSE06": 1.57, "DD-r²SCAN": 1.61, "HISS": 1.71, "r²SCAN": 1.4}, "phonon_energy_meV": {"HSE06": 27, "DD-r²SCAN": 27, "HISS": 28, "r²SCAN": 26}, "Huang_Rhys_factor": {"HSE06": 51.0, "DD-r²SCAN": 52.0, "HISS": 54.0, "r²SCAN": 46.0}}], "electron_capture": {"reaction": "Tc_Hf(+1) + e⁻ → Tc_Hf(0)", "centre": "attractive", "energy_released_eV": {"HSE06": 3.78, "DD-r²SCAN": 4.43, "HISS": 4.44, "r²SCAN": 3.15}, "barrier_rests_on_an_extended_curve_in": "HSE06, DD-r²SCAN, HISS and r²SCAN", "Marcus's_barrier_eV": {"HSE06": 0.94, "DD-r²SCAN": 1.45, "HISS": 1.31, "r²SCAN": 0.66}, "emitted_light_eV": {"HSE06": 2.22, "DD-r²SCAN": 2.82, "HISS": 2.73, "r²SCAN": 1.75}, "its_width_at_0_K_eV": {"HSE06": 0.59, "DD-r²SCAN": 0.61, "HISS": 0.62, "r²SCAN": 0.57}, "absorbed_light_that_frees_the_carrier_eV": {"HSE06": 5.12, "DD-r²SCAN": 5.8, "HISS": 5.88, "r²SCAN": 4.35}, "doubts_on_the_cross_section": "With the coupling at Tc_Hf(+1) instead, HSE06 gives under 1e-24 cm². An attractive centre often captures much faster through its hydrogen-like states.", "direct_multiphonon_cross_section_at_300_K_cm²": {"HSE06": 1.3e-23, "DD-r²SCAN": "under 1e-24", "HISS": "under 1e-24", "r²SCAN": 9.5e-21}, "in_HSE06": {"coupling_eV_per_u½Å": 0.01, "coupling_taken_at": "Tc_Hf(0)", "Sommerfeld_factor_at_300_K": 10.0, "coefficient_at_300_K_cm³_per_s": 1.2e-16, "cross_section_cm²": {"150 K": 1.4e-24, "450 K": 1.6e-22}, "its_activation_energy_near_300_K_eV": 0.14}}, "hole_capture": {"reaction": "Tc_Hf(0) + h⁺ → Tc_Hf(+1)", "centre": "neutral", "energy_released_eV": {"HSE06": 1.94, "DD-r²SCAN": 2.15, "HISS": 2.13, "r²SCAN": 1.43}, "barrier_rests_on_an_extended_curve_in": "HSE06, DD-r²SCAN, HISS and r²SCAN", "barrier_on_the_curves_eV": {"r²SCAN": 0.02}, "Marcus's_barrier_eV": {"HSE06": 0.04, "DD-r²SCAN": 0.07, "HISS": 0.05, "r²SCAN": 0.0}, "emitted_light_eV": {"HSE06": 0.6, "DD-r²SCAN": 0.78, "HISS": 0.69, "r²SCAN": 0.24}, "its_width_at_0_K_eV": {"HSE06": 0.47, "DD-r²SCAN": 0.47, "HISS": 0.48}, "absorbed_light_that_frees_the_carrier_eV": {"HSE06": 3.5, "DD-r²SCAN": 3.76, "HISS": 3.84, "r²SCAN": 2.83}, "doubts_on_the_cross_section": "With the coupling at Tc_Hf(0) instead, HSE06 gives 4e-18 cm².", "direct_multiphonon_cross_section_at_300_K_cm²": {"HSE06": 1.3e-16, "DD-r²SCAN": 2.6e-17, "HISS": 6.7e-17, "r²SCAN": 1.1e-15}, "its_range_among_the_hybrids_in_decades": 0.7, "in_HSE06": {"coupling_eV_per_u½Å": 0.0058, "coupling_taken_at": "Tc_Hf(+1)", "Sommerfeld_factor_at_300_K": 1.0, "coefficient_at_300_K_cm³_per_s": 8.8e-10, "cross_section_cm²": {"150 K": 9.6e-17, "450 K": 1.8e-16}, "its_activation_energy_near_300_K_eV": 0.02}}, "agreement_between_methods": {"the_level_lies": {"in the gap's lower half": "HSE06, DD-r²SCAN, HISS and r²SCAN"}, "the_lower_barrier_on_the_curves_is": {"the hole's": "HSE06, DD-r²SCAN, HISS and r²SCAN"}, "the_electron's_capture_is": {"inverted": "HSE06, DD-r²SCAN, HISS and r²SCAN"}, "the_hole's_capture_is": {"inverted": "HSE06, DD-r²SCAN, HISS and r²SCAN"}, "range_of_λ_among_the_hybrids_as_percent_of_its_mean": 8}, "atoms_in_HSE06": {"orbital_that_takes_the_carrier": "By Löwdin's projections at x = 0.5 and one k-point, which can make like atoms differ, it has 58% on Tc1 (mostly d), 12% on O6 (mostly p), 6% on O4 (mostly p) and 6% on O1 (mostly p), and 1% on the half of the atoms that is furthest from the defect.", "bonds_and_near_distances_that_change_most_Å_from_+1_to_0": ["O6–Tc1 2.121 → 2.703", "O6–Hf2 2.272 → 2.132", "O6–Hf1 2.194 → 2.079", "Hf3–O6 2.187 → 2.073", "Hf4–O1 2.144 → 2.061", "O4–Tc1 2.054 → 2.129"], "columns": "atom | place at x = 0, in Å from the defect's middle | move to x = 1, in Å | moments at x = 0 and 1, in μB | Bader charges likewise", "nearest_atoms": ["Tc1 | 0.00 0.00 0.00 | -0.10 -0.10 -0.17 | 1.57 2.41 | 2.43 2.21", "O1 | -1.60 -1.05 -0.21 | -0.14 -0.06 -0.06 | 0.08 0.11 | -1.20 -1.24", "O2 | -1.15 1.41 0.73 | 0.04 -0.02 -0.01 | 0.11 0.08 | -1.22 -1.28", "O3 | -0.72 0.65 -1.74 | -0.05 -0.01 -0.11 | 0.04 0.07 | -1.23 -1.25", "O4 | 1.50 1.06 -0.91 | 0.02 0.00 0.00 | 0.04 0.05 | -1.28 -1.35", "O5 | 0.59 -1.42 1.39 | 0.04 0.04 0.01 | 0.05 0.05 | -1.29 -1.35", "O6 | 1.07 0.96 1.56 | 0.18 0.20 0.25 | 0.00 0.04 | -1.28 -1.37", "O7 | 1.02 -1.50 -1.14 | -0.01 -0.04 -0.04 | 0.02 0.04 | -1.33 -1.34", "Hf1 | -0.44 2.13 2.63 | 0.04 -0.03 0.01 | 0.01 0.01 | 2.77 2.77", "Hf2 | 2.22 2.59 0.46 | -0.03 -0.04 0.03 | 0.01 0.01 | 2.77 2.78", "Hf3 | 1.77 -0.45 3.07 | 0.00 0.05 -0.01 | 0.01 0.01 | 2.77 2.77", "Hf4 | -2.89 -2.62 0.49 | -0.03 -0.01 -0.01 | 0.01 0.02 | 2.78 2.77"]}, "curves_in_HSE06": {"columns": "x | Q in u½Å | the cell's energy in eV above its own minimum, of Tc_Hf(+1) | of Tc_Hf(0). Brackets mark a point that the curve leaves out, as one charge's electrons are changing their state there or before it, and a dash one that wasn't obtained.", "points": ["-0.84 | -3.00 | 2.675 | –", "-0.67 | -2.40 | 1.461 | (4.393)", "-0.49 | -1.74 | 0.647 | (3.292)", "-0.31 | -1.10 | 0.226 | 2.423", "0.00 | 0.00 | 0.000 | 1.281", "0.25 | 0.89 | 0.099 | 0.676", "0.50 | 1.78 | 0.340 | 0.287", "0.75 | 2.67 | 0.668 | 0.070", "1.00 | 3.57 | 1.053 | 0.000", "1.35 | 4.82 | (1.573) | 0.133", "1.75 | 6.24 | – | 0.594", "2.16 | 7.69 | – | 1.393", "2.59 | 9.24 | – | 2.592"]}, "host_crystal": {"primitive_cell_Å": ["5.1136 0.0000 -0.0068", "0.0000 5.1816 0.0000", "-0.8647 0.0000 5.2237"], "supercell_matrix": [[-1, 2, -1], [1, 2, 1], [2, -1, -1]], "nearest_image_Å": 12.4, "means_over_directions_in_r²SCAN": {"optical_permittivity": 4.55, "static_permittivity": 17.6, "mean_longitudinal_optical_phonon_meV": 83}, "masses_of_one_band_and_valley_in_HSE06": {"electron": {"density_of_states": 1.6, "harmonic_mean": 1.3}, "hole": {"density_of_states": 3.1, "harmonic_mean": 2.7}}}, "run_times": ["HSE06 relaxation and search for lower electronic states in our DFT code, 3 runs (144 atoms): 38 to 45 s each on one H200.", "HSE06 in our DFT code: both charges' relaxations, the points of both curves, and the searches for lower electronic states (144 atoms): 348 s on one H200.", "HSE06 relaxation of the perfect supercell, and band edges in the primitive cell, in our DFT code (144 atoms): 19 s on one H200.", "HSE06 electron–phonon couplings with the band edges in our DFT code (144 atoms): 181 s on one H200.", "DD-r²SCAN in our DFT code: both charges' relaxations, the points of both curves, and the searches for lower electronic states (144 atoms): 361 s on one H200.", "DD-r²SCAN relaxation of the perfect supercell, and band edges in the primitive cell, in our DFT code (144 atoms): 17 s on one H200.", "HISS in our DFT code: both charges' relaxations, the points of both curves, and the searches for lower electronic states (144 atoms): 378 s on one H200.", "HISS relaxation of the perfect supercell, and band edges in the primitive cell, in our DFT code (144 atoms): 49 s on one H200.", "r²SCAN in our DFT code: both charges' relaxations, the points of both curves, and the searches for lower electronic states (144 atoms): 1,109 s on 32 vCPUs (AMD EPYC).", "r²SCAN relaxation of the perfect supercell, and band edges in the primitive cell, in our DFT code (144 atoms): 20 s on 32 vCPUs (AMD EPYC)."]}